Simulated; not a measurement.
{"formula": "Sc2P3N7", "space_group": "P-42_1m", "property": "piezoelectric response", "method": {"name": "r²SCAN, from the Berry phases and stresses of strained cells, the Born charges and the vibrations at Γ, at 0 K", "program": "dft", "known_error": "In our tests of r²SCAN on three crystals like wurtzite, d₃₃ was 2 to 20% from the measured one, and a soft crystal's coefficients, or those whose electrons' and atoms' parts largely cancel, can be much further off."}, "notes": ["The coefficients are the independent ones of one domain, in Voigt's notation, with x along a and y in the plane of a and b. e is for a held strain, and d for a free crystal. Both change sign in the inverted crystal.", "The remaining notes are on the crystal's structure and ground state.", "The gap in r²SCAN is typically 20 to 30% too narrow, by our tests."], "structure": {"cell": {"a": 7.218, "c": 4.793}, "sites": [["Sc", "4e", 0.1567, 0.6567, 0.4794], ["P", "2a", 0, 0, 0], ["P", "4e", 0.3562, 0.8562, 0.0384], ["N", "2c", 0, 0.5, 0.8105], ["N", "4e", 0.359, 0.859, 0.7095], ["N", "8f", 0.0901, 0.1597, 0.801]], "relaxed_in": "r²SCAN", "starting_structure": "a guess, made by putting other elements into another crystal's structure, and relaxing or resizing it with learned potentials"}, "values": {"largest_longitudinal_e_C_per_m2": 0.5, "largest_longitudinal_d_pC_per_N": 2.7, "largest_shear_d_pC_per_N": 5.8, "size_of_hydrostatic_d_pC_per_N": 0.0, "largest_longitudinal_g_mV_m_per_N": 21.2, "largest_thickness_coupling_k2_percent": 0.6, "largest_shear_thickness_coupling_k2_percent": 2.0, "largest_clamped_film_e31f_C_per_m2": 0.57, "largest_harvesting_figure_GPa": 2.5, "e_C_per_m2": {"e14": 0.46, "e36": 0.4}, "d_pC_per_N": {"d14": 5.8, "d36": 2.4}, "elastic_constants_GPa": {"C11": 421, "C12": 157, "C13": 67.0, "C33": 364, "C44": 77.9, "C66": 169}}, "ground_state": {"method": "r²SCAN", "program": "dft", "energy_above_hull_meV_per_atom": 0, "magnetic_order": "none"}, "notes_on_the_results": {"notes": ["The longitudinal e is largest in size along (x, y, z) = (0.58, 0.58, 0.58), at +0.50 C/m². Of that, +0.16 comes from the electrons with the atoms held, and +0.34 from the atoms' shifts, to which the vibration at 215 cm⁻¹ (63% Sc, 21% N and 16% P, by kinetic energy) gives +0.29.", "A plate's most nearly longitudinal thickness vibration has a coupling k² of up to 0.6%, with the plate's normal along (x, y, z) = (0.52, 0.52, 0.67). Along it, the static permittivity with the cell held is 14.0, and the stiffness against stretching is 322 GPa. A shear thickness vibration's k² is up to 2.0%, with the normal along the lattice's [110]. Its motion is along (x, y, z) = (0.00, 0.00, 1.00), with an e of 0.46 C/m² in size and a stiffness at zero field of 77.9 GPa. The static permittivity along that normal is 14.8.", "In a film that its substrate holds in the plane, the transverse coefficient e₃₁,f, which is the charge on its faces for a stretch in the plane, is up to 0.57 C/m² in size, with the film's normal along (x, y, z) = (0.43, 0.80, 0.42). With that normal, e₃₁,f is −0.57 C/m² for a stretch along (x, y, z) = (−0.62, −0.08, 0.78), against −0.11 for one across that. Of the −0.57, −0.19 comes from the electrons with the atoms held, and −0.38 from the atoms' shifts, to which the vibration at 215 cm⁻¹ (63% Sc, 21% N and 16% P, by kinetic energy) gives −0.46. The harvesting figure e₃₁,f²/ε is up to 2.5 GPa, with the normal along (x, y, z) = (0.43, 0.79, 0.43), where the film's relative permittivity is 14.6.", "In size, the largest longitudinal d is 2.7 pC/N, along (x, y, z) = (0.58, 0.58, 0.58). The largest voltage coefficient g of a plate with electrodes on its faces, which is d over the free crystal's permittivity, both along its normal, is 21.2 mV m/N, along (x, y, z) = (0.57, 0.57, 0.59). The largest shear coefficient of any cut is 5.8 pC/N in size, with the field along a, and the shear in the plane normal to the field. The crystal isn't polar, so an equal pressure on all sides gives no polarisation."]}, "run_times": {"this_property": ["r²SCAN DFPT Γ-point phonons, permittivity and Born charges with their ground state (24 atoms, 48 k-points, further k-points of its own for the field's response): 64 s on 16 vCPUs (AMD EPYC).", "r²SCAN single point with Berry-phase polarisation, 3 runs (24 atoms, 96 k-points): 20 to 30 s each on 4 vCPUs (AMD EPYC), summing to 75 s.", "r²SCAN single point with Berry-phase polarisation, 2 runs (24 atoms, 96 k-points): 12 to 14 s each on 16 vCPUs (AMD EPYC).", "Together these used 29 vCPU-minutes."]}}